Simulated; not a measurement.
{"formula": "TbRe2SiC", "space_group": "Cmcm", "property": "phonon-limited electrical resistivity", "method": {"name": "An attempt at harmonic phonons and their coupling to the electrons by linear response in r²SCAN, without spin–orbit coupling", "program": "our DFT code", "known_error": "In our tests, several metals that have been made had an imaginary phonon in PBEsol, and of the 48 that didn't, three had one in r²SCAN."}, "notes": ["The remaining notes are on the crystal's structure and ground state.", "Tb is calculated as trivalent, with its 4f electrons held in the core, so their moment and levels are left out. Its PAW file is pslibrary's, regenerated with an added f projector that was set by agreement with VASP.", "The ground state's values with spin–orbit coupling are our DFT code's without it, plus the changes that VASP finds in r²SCAN, since our DFT code can't add it with our PAW files that hold 4f electrons in the core."], "structure": {"cell": {"a": 3.945, "b": 10.841, "c": 7.258}, "sites": [["Tb", "4c", 0, 0.4575, 0.25], ["Re", "8f", 0, 0.174, 0.0613], ["Si", "4c", 0, 0.7349, 0.25], ["C", "4a", 0, 0, 0]], "relaxed_in": "r²SCAN", "starting_structure": "a calculated one from the Materials Project"}, "values": {"resistivity_300K_microohm_cm": null}, "ground_state": {"method": "r²SCAN", "program": "our DFT code", "energy_above_hull_meV_per_atom": 0, "magnetic_order_without_4f_moments": "none"}, "notes_on_the_results": {"notes": ["No value is given. In r²SCAN it has an imaginary harmonic phonon, of 16.8i meV at q = (0, 1, 0) in the reciprocal axes of the cell that is given. The crystal may distort, or be held by its atoms' own motion, or the functional may be wrong. In that phonon, Si has 45% of the atoms' mean square displacement, Re 41% and C 12%. That displacement is 56% along c and 44% along b. Of the mean square motion between Si and its nearest neighbours (Re), 15% is along the bonds and the rest across them. Spin–orbit coupling is left out, which may matter with Re."]}, "run_times": {"this_property": ["Our DFT code, r²SCAN single point, 2 runs (10 atoms): 5 s (72 k-points) and 31 s (540 k-points) on 4 vCPUs.", "Our DFT code, r²SCAN relaxation (10 atoms, 240 k-points, 3 steps): 10 s on 16 vCPUs (Intel Xeon).", "Our DFT code, r²SCAN DFPT electron–phonon coupling with its ground state, Boltzmann resistivity and Eliashberg equations, stopped early after an imaginary phonon (10 atoms, 324 k-points, 12-point q-mesh): 4.3 min on 60 vCPUs (AMD EPYC).", "Together these used 4.4 vCPU-hours."]}}